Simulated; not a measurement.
{"material": "amorphous Zr₇₆Y₂₄ oxide", "family": "amorphous high-κ oxides", "design": {"base": "Zr", "second": "Y", "second_percent": 24, "third": null, "third_percent": 0, "fourth": null, "fourth_percent": 0, "nitrogen": 0}, "nominal_atomic_percent": {"O": 65.28, "Y": 8.33, "Zr": 26.39}, "method": "One cell of this glass, which learned potentials quenched from the melt and DFT then relaxed. One cell's values scatter about the glass's. Springs kept the hot anions from pairing. So fast a quench leaves more disorder than a real glass has, and the composition may really crystallise or unmix. VASP then calculated the cells in r²SCAN+rVV10 at one k-point, without spin. A cell counts as relaxed if no force is over 0.15 eV/Å. A learned potential proposes how the ions follow a strain or a field, and directions in which it slides are pinned. That can leave one cell's modulus a fifth too high. The moduli are Voigt's averages, an upper bound. Neighbours are counted within 1.32 times the cation's usual distance to its three nearest anions, and their means are over the cations. The mean bond length averages each kind of bond's median. The formation energy is from the elements' crystals and molecules, whose runs had their own cutoff and k-meshes, with no correction. The electrons' responses are plain r²SCAN's. The spectrum is of independent electrons on a finer mesh, with the empty bands raised by HSE06's shift. Tauc's line is fitted where α is 30,000 to 200,000 per cm, and no gap is given where it ends well below the cells' lowest transitions. The index is at 633 nm, from ε∞ in a finite field, with that spectrum's dispersion.", "check_against_measurements": {"summary": "Against measurements on dense films and bulk glasses of oxides and oxynitrides, this method's mean error, and its root-mean-square error in a change, were: density 1% low and 5% (45 cases); Young's modulus 18% low and 21% (29 cases); index 1% high and 3% (34 cases); dielectric constant κ 3% low and 37% (76 cases); Tauc gap 13% low and 23% (31 cases, and 1 with no value). Over amorphous materials of all sorts, they were 1% high and 2% for 50 bond lengths, and 1% high and 13% for 53 coordination numbers. No formation energy or thermal conductivity was compared.", "properties": {"density": {"bar": "met", "least_change_taken_as_resolved": "12%"}, "Young's modulus": {"bar": "missed, with an error in a change of 21% (23% among films), against a bar of 11% and 64% for predicting no change", "least_change_taken_as_resolved": "26%"}, "refractive index": {"bar": "missed, with an error in a change of 4.1% among films, against a bar of 3.5% and 19% for predicting no change", "least_change_taken_as_resolved": "7%"}, "dielectric constant κ": {"bar": "missed, with an error in a change of 37% (45% among films), against a bar of 15% and 90% for predicting no change", "least_change_taken_as_resolved": "57%"}, "Tauc gap": {"bar": "missed, with an error in a change of 23%, against a bar of 9% and 39% for predicting no change", "least_change_taken_as_resolved": "26%"}, "mean bond length": {"bar": "missed, with an error in a change of 2.7% among films, against a bar of 2% and 22% for predicting no change", "least_change_taken_as_resolved": "4%"}, "mean coordination number": {"bar": "missed, with an error in a change of 13% (15% among films), against a bar of 10% and 69% for predicting no change", "least_change_taken_as_resolved": "17%"}}}, "known_limit": "In the comparison with measurements, five of nine films with much La or Zr had a calculated κ of 1.6 to 1.8 times the measured one, though two of LaLuO₃ had a third too little. So a rise in κ that comes from adding either may not be real.", "atoms_in_the_cell": {"O": 64, "Y": 8, "Zr": 26}, "density_g_per_cm3": 5.531, "youngs_modulus_gpa": 134.45, "mean_coordination": 6.647, "mean_bond_length_angstrom": 2.176, "formation_energy_ev_per_atom": -3.73, "bulk_modulus_gpa": 116.623, "shear_modulus_gpa": 51.401, "failures": [], "structure_from_the_learned_potential": {"cubic_cell_side_angstrom": 10.721, "positions_angstrom": {"O": [[2.489, 0.164, 4.653], [1.869, 4.973, 7.485], [1.5, 3.533, 0.66], [10.679, 8.887, 4.123], [5.132, 8.596, 6.68], [5.054, 6.287, 9.177], [3.768, 4.189, 4.626], [2.601, 2.544, 2.912], [3.71, 6.326, 6.342], [2.188, 6.365, 10.189], [6.183, 5.281, 0.356], [5.14, 2.652, 5.865], [7.561, 1.6, 1.741], [3.621, 3.126, 8.556], [5.487, 4.676, 7.342], [6.539, 8.219, 8.683], [0.191, 5.734, 2.487], [5.753, 2.738, 0.279], [5.417, 7.66, 0.864], [9.184, 1.77, 9.959], [2.835, 8.399, 1.26], [8.043, 10.122, 10.308], [10.348, 6.642, 5.955], [1.934, 6.453, 4.52], [0.005, 10.134, 10.158], [0.87, 0.538, 7.363], [2.377, 2.475, 6.22], [7.001, 0.279, 8.131], [8.117, 7.478, 1.278], [4.3, 8.187, 3.814], [0.814, 2.761, 8.687], [10.467, 5.115, 9.545], [9.67, 9.563, 6.53], [6.384, 9.662, 1.877], [2.421, 1.049, 10.307], [7.035, 2.83, 8.817], [9.776, 4.468, 7.17], [7.719, 5.452, 8.876], [10.511, 1.313, 4.91], [2.117, 8.811, 6.155], [9.214, 1.971, 7.356], [0.643, 7.536, 8.199], [3.771, 9.036, 9.626], [7.679, 1.247, 4.506], [3.777, 4.368, 10.629], [10.512, 2.815, 2.251], [5.882, 6.147, 5.092], [7.436, 9.184, 4.216], [2.972, 5.762, 2.286], [5.088, 0.293, 4.792], [0.162, 3.927, 4.745], [8.514, 4.108, 0.422], [5.747, 5.259, 2.833], [9.031, 7.575, 9.687], [0.137, 7.97, 0.964], [5.317, 0.224, 10.229], [3.89, 0.168, 7.361], [8.117, 3.81, 3.383], [9.859, 0.186, 1.987], [4.293, 0.443, 2.153], [8.487, 6.6, 3.959], [5.466, 2.567, 3.173], [7.668, 3.942, 5.845], [7.97, 7.068, 6.694]], "Y": [[1.604, 8.515, 9.994], [3.68, 2.288, 1.003], [7.089, 1.825, 6.598], [1.334, 7.642, 2.761], [9.759, 5.972, 0.726], [9.395, 10.648, 8.416], [6.634, 7.562, 2.949], [0.309, 1.543, 0.4]], "Zr": [[9.309, 9.294, 0.826], [7.001, 7.035, 10.193], [8.999, 3.598, 8.989], [1.237, 4.085, 2.817], [5.912, 6.729, 7.162], [6.122, 4.073, 4.569], [7.096, 1.232, 10.294], [4.511, 9.571, 0.893], [5.538, 4.244, 9.38], [1.645, 6.847, 6.518], [9.228, 1.705, 3.268], [3.938, 6.169, 4.147], [6.931, 3.815, 1.653], [9.183, 5.042, 5.037], [9.553, 6.522, 8.021], [3.686, 1.872, 4.483], [0.232, 2.71, 6.535], [8.898, 8.263, 5.144], [3.912, 9.47, 5.354], [5.284, 9.797, 8.433], [3.91, 6.303, 0.537], [2.534, 1.34, 8.284], [1.837, 4.432, 9.565], [3.625, 4.182, 6.708], [6.291, 0.464, 3.141], [0.676, 10.26, 5.494]]}}, "structure_relaxed_by_dft": {"cubic_cell_side_angstrom": 10.723, "positions_angstrom": {"O": [[2.486, 0.17, 4.649], [1.858, 4.954, 7.478], [1.496, 3.54, 0.665], [10.681, 8.892, 4.123], [5.13, 8.591, 6.675], [5.055, 6.289, 9.176], [3.768, 4.181, 4.632], [2.601, 2.558, 2.917], [3.714, 6.313, 6.344], [2.196, 6.373, 10.174], [6.189, 5.284, 0.354], [5.152, 2.656, 5.866], [7.555, 1.606, 1.741], [3.641, 3.125, 8.557], [5.5, 4.676, 7.338], [6.54, 8.22, 8.68], [0.167, 5.742, 2.511], [5.746, 2.735, 0.271], [5.424, 7.665, 0.858], [9.19, 1.764, 9.966], [2.84, 8.396, 1.258], [8.041, 10.123, 10.319], [10.353, 6.642, 5.957], [1.928, 6.428, 4.516], [0.003, 10.136, 10.169], [0.869, 0.541, 7.366], [2.384, 2.469, 6.23], [7.01, 0.278, 8.137], [8.122, 7.477, 1.279], [4.294, 8.18, 3.813], [0.821, 2.756, 8.697], [10.471, 5.123, 9.553], [9.673, 9.564, 6.537], [6.386, 9.662, 1.889], [2.43, 1.046, 10.309], [7.04, 2.831, 8.816], [9.786, 4.466, 7.17], [7.738, 5.461, 8.884], [10.514, 1.314, 4.914], [2.119, 8.802, 6.133], [9.219, 1.973, 7.363], [0.649, 7.541, 8.193], [3.77, 9.038, 9.623], [7.673, 1.272, 4.506], [3.771, 4.372, 10.631], [10.506, 2.825, 2.255], [5.892, 6.139, 5.086], [7.431, 9.192, 4.234], [2.955, 5.753, 2.28], [5.087, 0.3, 4.785], [0.163, 3.928, 4.745], [8.509, 4.094, 0.424], [5.718, 5.271, 2.824], [9.033, 7.593, 9.685], [0.143, 7.955, 0.96], [5.336, 0.208, 10.232], [3.889, 0.161, 7.352], [8.098, 3.831, 3.386], [9.851, 0.177, 1.998], [4.293, 0.452, 2.149], [8.486, 6.611, 3.961], [5.464, 2.582, 3.16], [7.675, 3.943, 5.854], [7.973, 7.062, 6.69]], "Y": [[1.606, 8.523, 9.992], [3.673, 2.303, 1.005], [7.1, 1.823, 6.601], [1.336, 7.643, 2.767], [9.753, 5.964, 0.738], [9.394, 10.64, 8.418], [6.636, 7.564, 2.958], [0.31, 1.54, 0.408]], "Zr": [[9.313, 9.287, 0.821], [7.007, 7.037, 10.195], [8.998, 3.6, 8.993], [1.239, 4.1, 2.822], [5.914, 6.73, 7.163], [6.13, 4.076, 4.577], [7.108, 1.236, 10.303], [4.513, 9.575, 0.899], [5.537, 4.24, 9.378], [1.65, 6.838, 6.515], [9.238, 1.702, 3.269], [3.942, 6.157, 4.136], [6.909, 3.819, 1.66], [9.187, 5.046, 5.037], [9.56, 6.523, 8.023], [3.684, 1.88, 4.486], [0.237, 2.72, 6.541], [8.906, 8.269, 5.147], [3.915, 9.478, 5.354], [5.289, 9.796, 8.432], [3.912, 6.309, 0.533], [2.539, 1.337, 8.282], [1.83, 4.441, 9.569], [3.633, 4.176, 6.713], [6.292, 0.476, 3.141], [0.679, 10.266, 5.498]]}}, "run_times": ["melt and quench on the learned potential PET-MAD-S 1.6 (with VASP's single points, to correct its pressure), 6 runs (98 atoms): 3,206 to 6,811 s each on 4 vCPUs (Intel Xeon).", "r²SCAN+rVV10 relaxation in VASP, 6 runs (98 atoms): 372 to 3,156 s each on 16 vCPUs (AMD EPYC, Intel Xeon).", "r²SCAN response to a field in VASP, 4 runs (98 atoms): 1,116 to 2,721 s each on 16 vCPUs (AMD EPYC, Intel Xeon).", "r²SCAN+rVV10 force constants in VASP, 4 runs (98 atoms): 499 to 689 s each on 16 vCPUs (AMD EPYC, Intel Xeon).", "r²SCAN+rVV10 elastic constants in VASP, 6 runs (98 atoms): 729 to 1,443 s each on 16 vCPUs (AMD EPYC, Intel Xeon).", "HSE06 levels in VASP, 4 runs (98 atoms): 281 to 346 s each on 16 vCPUs (AMD EPYC).", "r²SCAN optical spectrum in VASP, 4 runs (98 atoms): 535 to 1,282 s each on 16 vCPUs (AMD EPYC, Intel Xeon)."]}